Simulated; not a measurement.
{"material": "amorphous SiO₂/largely crystalline HfO₂ with an oxide layer of 50% Sr and 50% Ti", "family": "dipole layers between amorphous silica and largely crystalline hafnia", "design": {"dopant": "Sr", "codopant": "Ti", "share": 50}, "added_cations_1e14_per_cm2": {"Sr": 3.63, "Ti": 3.63}, "method": "Learned potentials made this structure. NEP89 quenched the two films, and PET-MAD relaxed them, and then, with every mass set to 25 u, melted the middle of the stack at 5000 K, held it at 3200 K for 4.5 ps, cooled it to 1400 K in 9 ps and then to 100 K, and relaxed it. r²SCAN at 500 eV (PAW, Γ point, dipole correction) then relaxed it for up to 12 steps, towards 0.12 eV/Å. Atoms tagged 0 stayed where the potentials put them, and those tagged 2 moved as one body. The undoped stacks' and crystalline oxides' values were calculated beforehand in the DFT code, with the same PAW files. A threshold shift is the vacuum step of a blank, which is the same stack with a layer of HfO₂, less this stack's.", "check_against_measurements": "This method missed its check: for six elements, differences between mean shifts were 0.32 V off, where 0.25 was allowed and predicting no change gives 0.44. That supports a large change's direction, and not its size. The other quantities are unchecked. Measured with Sr alone, in other stacks: the most negative of five caps of unknown dose (Kirsch et al., Applied Physics Letters, 2008), whose shifts were 0.25 to 0.6 V in size (Sivasubramani et al., VLSI Symposium 2007). Measured with Ti alone, in other stacks: about +0.25 V for 1 nm of its oxide (Maeng et al., Applied Physics Letters 96, 082905, 2010).", "limits": "There is no silicon channel, gate metal or fixed charge, and the layer was put at the interface by hand. The potentials have no explicit long-range electrostatics. PET-MAD's energies favour large dipoles more than r²SCAN's do, so it probably exaggerates differences between layers. The slab's free faces can set its gap. The melt's height is fixed by an assumed volume for each oxide, which the added thickness mostly repeats.", "note": "This is one small glass. Its step scatters from glass to glass by 0.6 to 1.2 V, depending on the layer, so only the mean of many is a prediction. A state's shares are as the DFT code divides it among the atoms, and another division would give other shares.", "zero_of_the_shifts": "The blank only adds HfO₂ to HfO₂, which should shift nothing, yet its vacuum step lies 0.26 ± 0.05 V from that of the stack with no layer, for an unknown cause. So the zero of these shifts is unsure by about that much, and those from the blank were mostly more negative than the measured ones.", "threshold_shift_of_all_cells_V": {"mean": -0.597, "standard_error": 0.075, "cells": 128, "mean_from_the_stack_with_no_layer": -0.332}, "r2SCAN": {"vacuum_step_hafnia_less_silica_eV": -2.47, "slab_gap_eV": 2.968, "highest_filled_state_shares": {"O": 0.94, "Si": 0.04, "Hf": 0.0, "Ti": 0.0, "Sr": 0.01}, "lowest_empty_state_shares": {"O": 0.21, "Si": 0.0, "Hf": 0.03, "Ti": 0.76, "Sr": 0.0}, "threshold_shift_V": 0.78, "largest_force_left_eV_per_angstrom": 0.08, "dopants": {"Sr": {"effective_coordination_number": 5.03, "oxygen_bond_angstrom": 2.502, "share_of_its_oxygens_on_Si": 0.55, "share_of_its_oxygens_on_Hf": 0.45}, "Ti": {"effective_coordination_number": 4.09, "oxygen_bond_angstrom": 1.851, "share_of_its_oxygens_on_Si": 0.13, "share_of_its_oxygens_on_Hf": 0.8}}, "Si_O_Si_bridges": 42, "oxygens_on_one_Si": 12, "O_O_bonds": 0}, "structure_from_the_learned_potentials": {"cell_angstrom": [10.5, 10.5, 29.0], "elements": "O O O O O O O O O Si O O Si Si O Si Si Si O O O O O O O Si O O O O O Si O O O O O O O O O O Si Si Si O Si O O O Si O O O Si Si O O Si Si Si O Si O Si Si O O Si O Si Si O Hf O O O O O O O Hf Hf O O O Hf Hf O Hf O O O Hf Hf O Hf O O O Hf O O O O O O Hf O O O O Hf O O Hf O Hf Hf O O O O Hf O Hf O O O O O Hf O Hf Hf O Hf Hf O Hf O Hf O O Ti O O O O Ti O Sr Sr O O O Ti Sr O Ti O O Sr O", "tags": "10010001001010111010110111011000110111100011001000000010111011111011000022212112122111212112221111111212121121222111112212211211122222122122212211111111111111111111", "positions_angstrom": [[3.408, 1.425, 10.441], [7.977, 2.748, 6.91], [0.426, 9.484, 7.492], [0.345, 2.021, 12.714], [2.584, 2.646, 5.782], [4.185, 0.449, 6.243], [9.515, 9.741, 5.305], [1.598, 5.628, 9.919], [2.039, 4.202, 7.808], [7.746, 1.691, 8.105], [10.401, 9.965, 12.171], [6.371, 1.012, 7.648], [2.411, 0.653, 9.467], [0.568, 9.525, 5.866], [8.226, 5.382, 12.768], [5.234, 4.804, 9.63], [1.731, 6.461, 11.303], [9.56, 9.828, 8.28], [5.661, 2.13, 11.721], [1.297, 8.131, 5.368], [8.468, 6.136, 10.188], [3.15, 9.715, 9.489], [8.597, 4.931, 5.668], [9.43, 7.692, 12.004], [7.464, 2.053, 9.669], [0.369, 2.495, 14.268], [0.085, 3.268, 6.28], [5.474, 5.203, 11.175], [3.193, 6.439, 11.878], [8.351, 9.051, 7.524], [9.152, 0.88, 8.11], [5.559, 10.349, 6.901], [3.506, 3.407, 12.164], [1.243, 7.971, 10.929], [2.138, 6.81, 7.544], [1.03, 0.761, 10.328], [9.638, 9.208, 9.767], [7.831, 0.921, 12.013], [0.819, 5.77, 12.478], [9.245, 4.48, 8.252], [2.243, 1.184, 7.934], [7.773, 6.522, 7.619], [8.25, 6.56, 11.746], [5.549, 8.107, 12.261], [9.147, 3.828, 6.744], [1.614, 5.299, 5.485], [4.258, 2.624, 11.0], [8.038, 7.598, 5.283], [1.598, 0.23, 5.532], [6.657, 4.666, 8.879], [1.607, 3.85, 6.29], [4.051, 5.562, 8.802], [10.165, 6.702, 6.648], [6.602, 9.758, 5.762], [6.762, 1.197, 10.883], [1.216, 6.734, 6.209], [0.331, 4.136, 14.46], [5.607, 9.369, 13.284], [4.747, 9.451, 9.692], [2.69, 1.112, 6.365], [1.263, 5.413, 13.991], [2.348, 0.26, 12.696], [10.337, 8.705, 11.133], [4.806, 8.282, 10.823], [1.014, 0.676, 11.995], [8.066, 5.465, 8.8], [4.652, 3.301, 9.606], [5.847, 0.007, 10.284], [8.619, 6.443, 6.246], [5.19, 9.317, 8.133], [2.451, 5.576, 8.556], [8.099, 9.102, 5.912], [5.466, 3.998, 21.9], [3.996, 7.499, 23.287], [2.701, 2.252, 23.662], [1.731, 9.29, 19.854], [5.143, 9.248, 23.713], [9.07, 5.629, 19.125], [5.65, 4.251, 14.342], [7.996, 4.0, 21.71], [4.535, 0.217, 19.304], [6.583, 5.748, 22.191], [1.332, 2.252, 22.188], [4.392, 7.915, 18.88], [9.731, 0.667, 18.169], [1.67, 7.627, 17.743], [1.333, 9.25, 22.185], [0.339, 9.447, 18.091], [10.394, 2.248, 23.714], [2.725, 0.76, 19.604], [8.48, 10.127, 15.681], [2.702, 9.253, 23.66], [2.7, 5.754, 23.661], [3.996, 0.498, 23.29], [7.738, 4.027, 19.26], [5.772, 9.218, 16.393], [2.289, 4.015, 19.51], [5.125, 6.988, 13.423], [5.007, 6.419, 16.328], [6.845, 2.258, 15.72], [5.653, 9.46, 18.435], [2.746, 7.5, 21.703], [8.731, 3.229, 17.721], [5.141, 5.748, 23.713], [1.911, 0.515, 17.776], [7.951, 5.751, 23.667], [7.307, 2.192, 20.009], [8.492, 1.49, 16.603], [0.216, 4.001, 21.901], [3.687, 5.498, 19.111], [0.217, 7.501, 21.9], [10.395, 9.25, 23.713], [9.247, 7.5, 23.293], [9.445, 2.117, 14.946], [3.446, 2.543, 18.719], [5.408, 6.126, 18.304], [6.648, 5.788, 19.984], [4.308, 5.113, 12.884], [3.995, 3.998, 23.291], [7.996, 0.5, 21.708], [9.527, 9.139, 19.787], [7.953, 2.252, 23.668], [7.998, 7.499, 21.709], [2.388, 2.308, 16.9], [7.328, 7.654, 15.138], [6.584, 2.25, 22.193], [6.926, 9.283, 20.07], [0.76, 9.344, 16.046], [1.368, 5.803, 20.076], [2.746, 0.5, 21.704], [5.468, 0.5, 21.901], [9.249, 0.499, 23.291], [0.218, 0.5, 21.897], [1.332, 5.752, 22.187], [2.591, 7.338, 19.539], [5.143, 2.249, 23.717], [6.584, 9.25, 22.19], [8.302, 0.358, 19.651], [5.47, 7.499, 21.9], [9.246, 3.999, 23.294], [7.952, 9.252, 23.666], [8.354, 7.446, 19.514], [2.744, 4.0, 21.706], [10.394, 5.75, 23.715], [5.247, 7.788, 15.179], [6.236, 4.318, 17.752], [1.39, 2.27, 20.15], [3.456, 8.515, 15.238], [1.586, 1.892, 15.122], [1.828, 7.996, 15.867], [7.053, 7.685, 11.857], [4.05, 0.538, 14.094], [8.197, 9.525, 13.331], [1.455, 3.907, 17.647], [9.302, 8.044, 17.541], [6.898, 7.624, 18.092], [5.638, 3.544, 15.974], [7.711, 3.189, 13.189], [0.849, 6.601, 15.072], [7.763, 8.678, 16.477], [2.798, 5.087, 14.265], [4.141, 2.52, 16.006], [10.07, 5.301, 16.893], [7.241, 0.216, 17.94]]}, "structure_after_r2SCAN": {"cell_angstrom": [10.5, 10.5, 29.0], "elements": "O O O O O O O O O Si O O Si Si O Si Si Si O O O O O O O Si O O O O O Si O O O O O O O O O O Si Si Si O Si O O O Si O O O Si Si O O Si Si Si O Si O Si Si O O Si O Si Si O Hf O O O O O O O Hf Hf O O O Hf Hf O Hf O O O Hf Hf O Hf O O O Hf O O O O O O Hf O O O O Hf O O Hf O Hf Hf O O O O Hf O Hf O O O O O Hf O Hf Hf O Hf Hf O Hf O Hf O O Ti O O O O Ti O Sr Sr O O O Ti Sr O Ti O O Sr O", "tags": "10010001001010111010110111011000110111100011001000000010111011111011000022212112122111212112221111111212121121222111112212211211122222122122212211111111111111111111", "positions_angstrom": [[3.353, 1.438, 10.431], [7.977, 2.748, 6.91], [0.426, 9.484, 7.492], [0.247, 2.111, 12.583], [2.584, 2.646, 5.782], [4.185, 0.449, 6.243], [9.515, 9.741, 5.305], [1.547, 5.643, 9.88], [2.039, 4.202, 7.808], [7.746, 1.691, 8.105], [10.351, 10.009, 12.158], [6.371, 1.012, 7.648], [2.376, 0.65, 9.453], [0.568, 9.525, 5.866], [8.192, 5.452, 12.782], [5.229, 4.793, 9.614], [1.667, 6.511, 11.23], [9.56, 9.828, 8.28], [5.587, 2.131, 11.705], [1.297, 8.131, 5.368], [8.458, 6.144, 10.191], [3.121, 9.718, 9.485], [8.597, 4.931, 5.668], [9.394, 7.74, 12.002], [7.432, 2.061, 9.666], [0.218, 2.601, 14.128], [0.085, 3.268, 6.28], [5.441, 5.167, 11.176], [3.129, 6.474, 11.802], [8.351, 9.051, 7.524], [9.152, 0.88, 8.11], [5.559, 10.349, 6.901], [3.442, 3.424, 12.13], [1.2, 8.027, 10.884], [2.138, 6.81, 7.544], [0.978, 0.761, 10.279], [9.577, 9.228, 9.771], [7.759, 0.972, 12.019], [0.739, 5.83, 12.386], [9.245, 4.48, 8.252], [2.243, 1.184, 7.934], [7.773, 6.522, 7.619], [8.225, 6.605, 11.734], [5.504, 8.126, 12.203], [9.147, 3.828, 6.744], [1.614, 5.299, 5.485], [4.201, 2.644, 10.963], [8.038, 7.598, 5.283], [1.598, 0.23, 5.532], [6.657, 4.666, 8.879], [1.607, 3.85, 6.29], [4.051, 5.562, 8.802], [10.165, 6.702, 6.648], [6.602, 9.758, 5.762], [6.709, 1.212, 10.866], [1.216, 6.734, 6.209], [0.182, 4.236, 14.354], [5.516, 9.388, 13.237], [4.717, 9.457, 9.668], [2.69, 1.112, 6.365], [1.138, 5.496, 13.909], [2.259, 0.349, 12.668], [10.297, 8.748, 11.124], [4.778, 8.262, 10.764], [0.934, 0.738, 11.942], [8.066, 5.465, 8.8], [4.639, 3.293, 9.573], [5.804, 0.006, 10.296], [8.619, 6.443, 6.246], [5.19, 9.317, 8.133], [2.451, 5.576, 8.556], [8.099, 9.102, 5.912], [5.239, 4.214, 21.722], [3.77, 7.714, 23.109], [2.474, 2.467, 23.484], [1.502, 9.495, 19.686], [4.916, 9.464, 23.535], [8.852, 5.803, 18.983], [5.532, 4.377, 14.297], [7.769, 4.216, 21.532], [4.308, 0.42, 19.093], [6.356, 5.964, 22.012], [1.105, 2.467, 22.009], [4.213, 8.118, 18.751], [9.542, 0.863, 18.021], [1.514, 7.85, 17.569], [1.106, 9.466, 22.007], [0.138, 9.63, 17.917], [10.167, 2.464, 23.536], [2.507, 0.97, 19.429], [8.324, 10.252, 15.599], [2.475, 9.469, 23.482], [2.473, 5.97, 23.483], [3.769, 0.714, 23.112], [7.51, 4.214, 19.077], [5.616, 9.406, 16.219], [2.054, 4.228, 19.315], [5.034, 7.027, 13.352], [4.797, 6.649, 16.195], [6.673, 2.331, 15.534], [5.458, 9.674, 18.254], [2.52, 7.716, 21.524], [8.506, 3.415, 17.543], [4.914, 5.963, 23.534], [1.698, 0.712, 17.609], [7.724, 5.967, 23.488], [7.08, 2.402, 19.854], [8.324, 1.633, 16.451], [-0.011, 4.217, 21.722], [3.464, 5.705, 18.932], [-0.01, 7.716, 21.722], [10.168, 9.466, 23.535], [9.02, 7.716, 23.114], [9.29, 2.212, 14.791], [3.233, 2.753, 18.576], [5.187, 6.331, 18.136], [6.429, 5.99, 19.814], [4.195, 5.161, 12.834], [3.768, 4.213, 23.112], [7.77, 0.716, 21.53], [9.301, 9.338, 19.609], [7.726, 2.468, 23.489], [7.771, 7.715, 21.53], [2.214, 2.49, 16.732], [7.189, 7.764, 15.018], [6.357, 2.466, 22.014], [6.699, 9.5, 19.901], [0.544, 9.499, 15.873], [1.152, 6.025, 19.9], [2.519, 0.716, 21.526], [5.241, 0.716, 21.722], [9.022, 0.714, 23.113], [-0.009, 0.716, 21.718], [1.105, 5.967, 22.008], [2.399, 7.548, 19.363], [4.916, 2.465, 23.539], [6.357, 9.465, 22.012], [8.089, 0.563, 19.486], [5.243, 7.715, 21.721], [9.019, 4.215, 23.116], [7.725, 9.468, 23.487], [8.151, 7.626, 19.355], [2.517, 4.216, 21.528], [10.167, 5.966, 23.537], [5.054, 7.992, 15.019], [6.012, 4.503, 17.591], [1.158, 2.483, 19.974], [3.272, 8.694, 15.069], [1.424, 2.003, 14.994], [1.645, 8.173, 15.693], [7.016, 7.72, 11.827], [4.034, 0.736, 13.931], [8.156, 9.569, 13.274], [1.256, 4.098, 17.457], [9.137, 8.16, 17.412], [6.702, 7.823, 17.939], [5.492, 3.614, 15.887], [7.549, 3.277, 13.09], [0.71, 6.719, 14.941], [7.59, 8.786, 16.348], [2.667, 5.149, 14.206], [3.993, 2.592, 15.881], [9.858, 5.494, 16.742], [7.022, 0.471, 17.798]]}, "run_times": ["melt and quench of 2 cells with the learned potential PET-MAD, 64 runs (164 atoms): 2,207 to 5,026 s each on 4 vCPUs (AMD EPYC, Intel Xeon).", "r²SCAN relaxation, 128 runs (164 atoms): 118 to 1,129 s each on 16 vCPUs (AMD EPYC, Intel Xeon).", "HSE06 single point, 4 runs (164 atoms): 443 to 894 s each on 16 vCPUs (AMD EPYC, Intel Xeon)."]}